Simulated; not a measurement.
{"formula": "SrTiO3", "space_group": "Pm-3m", "property": "a first look at the phonon spectrum and its stability", "method": {"name": "harmonic phonons in a learned potential, starting from the crystal as relaxed in r²SCAN", "program": "the learned potential PET-OMat", "settings": {"potential": "PET-OMat"}, "run_in": "PET-OMat", "by_quantity": ["highest phonon at Γ without LO–TO splitting: PET-OMat, harmonic, on a structure that the potential relaxed and DFT didn't"], "in_general": "The potential, and not DFT, relaxes the crystal. Force constants come from moving each atom in a supercell. A potential has no electric fields or spins, so the LO–TO splitting is missing. In PET-MAD, 14 of 217 non-magnetic crystals known at room temperature have imaginary modes, and nine in ten of the stable ones' entropies lie within 8% of measured ones (CRC Handbook; Robie and Hemingway, 1995). The potential gives the forces, and no DFT is run. Our own scripts relax the crystal, and find the force constants and frequencies at the calculated wavevectors. phonopy interpolates, and the scripts sum over its modes."}, "notes": ["Dispersion: every mode's frequency in cm⁻¹ along three lines from Γ, in the reciprocal axes of the conventional cell, up to the wave that doubles the primitive cell. A point with * is interpolated."], "caution": "Some of these results are doubtful; see the notes after them.", "structure": {"cell": {"a": 3.907}, "sites": [["Sr", "1a", 0, 0, 0], ["Ti", "1b", 0.5, 0.5, 0.5], ["O", "3c", 0, 0.5, 0.5]], "relaxed_in": "r²SCAN", "starting_structure": "a measured one from the Crystallography Open Database"}, "values": {"has_no_imaginary_phonon_by_a_learned_potential": false, "lowest_optical_phonon_at_Γ_(negative_if_imaginary)_by_a_learned_potential_in_cm⁻¹": -129, "highest_phonon_at_Γ_without_the_LO_shift_by_a_learned_potential_in_cm⁻¹": 510, "lowest_phonon_among_the_waves_that_double_the_cell_(negative_if_imaginary)_by_a_learned_potential_in_cm⁻¹": -69, "most_imaginary_phonon_(negative_or_0_if_there_is_none)_by_a_learned_potential_in_cm⁻¹": -129, "top_of_the_phonon_spectrum_by_a_learned_potential_in_cm⁻¹": 804, "mean_phonon_frequency_by_a_learned_potential_in_cm⁻¹": null, "ratio_of_the_lowest_phonon_gap's_upper_edge_to_its_lower_(1_if_there_is_no_gap)_by_a_learned_potential": null, "zero-point_energy_by_a_learned_potential_in_meV_per_atom": null, "vibrational_entropy_at_298_K_by_a_learned_potential_in_J/(K·mol_of_atoms)": null, "harmonic_heat_capacity_at_298_K_by_a_learned_potential_in_J/(K·mol_of_atoms)": null}, "notes_on_the_results": {"notes": ["Harmonic phonons in the learned potential PET-OMat, which learned PBE, from moving each atom in a supercell at least 13 Å across. The potential itself relaxed the crystal, to 12.26 Å³ per atom, and every value here is for that structure, which DFT didn't relax. The potential has no electric fields, so a polar insulator's LO–TO splitting is missing, and the top of its spectrum may be too low.", "Stability: there are imaginary modes at 4 of the 6 wavevectors that were calculated. The lowest mode is 129i cm⁻¹ at Γ. It has 65% of its kinetic energy on O and 32% on Ti. O moves furthest. So in this potential the crystal would distort at 0 K. A potential can invent such a mode, and only DFT can settle it.", "At Γ the optical modes are at 129i (×3), 143 (×3), 231 (×3) and 510 (×3) cm⁻¹. The whole spectrum's top is 804 cm⁻¹.", "On the zone's boundary, where a wave doubles the cell, the lowest mode at each point is 69i cm⁻¹ at R, 11i cm⁻¹ at X and 29 cm⁻¹ at M.", "The following don't count as values, since they need every mode to be real. With every imaginary mode, which is 1.3% of all, taken as a real one of the same size, the sums over the zone give a mean frequency of 295 cm⁻¹, a zero-point energy of 54.9 meV per atom, and at 298 K an entropy of 24.6 and a heat capacity of 20.5 J/(K·mol of atoms).", "Along (ζ, 0, 0), ζ = 0: 129i (×3), 0 (×3), 143 (×3), 231 (×3), 510 (×3); ζ = 1/8*: 87i (×2), 59 (×2), 76, 147 (×2), 158, 238, 239 (×2), 277, 507 (×2), 544; ζ = 1/4*: 35 (×2), 107 (×2), 124, 159 (×2), 203, 254, 261 (×2), 439, 499 (×2), 650; ζ = 3/8*: 47 (×2), 101 (×2), 149, 164 (×2), 247, 267, 292 (×2), 485 (×2), 496, 717; ζ = 1/2: 11i (×2), 97 (×2), 158, 159 (×2), 265, 273, 306 (×2), 478 (×2), 524, 719.", "Along (ζ, ζ, 0), ζ = 0: as above; ζ = 1/8*: 56i, 50, 88, 97, 99, 151, 165, 187, 229, 246, 261, 363, 504, 510, 582; ζ = 1/4: 32i, 83, 111, 115, 153, 197, 222, 223, 277, 317, 329, 475, 481, 505, 759; ζ = 3/8*: 37i, 95, 98, 104, 108, 242, 249, 262, 303, 399, 414, 452, 488, 489, 795; ζ = 1/2: 29, 74, 97, 104 (×2), 254 (×2), 312 (×2), 431, 447, 459 (×2), 472, 778.", "Along (ζ, ζ, ζ), ζ = 0: as above; ζ = 1/8*: 64 (×2), 107, 128 (×2), 173, 188 (×2), 217, 270 (×2), 404, 508 (×2), 621; ζ = 1/4*: 99 (×2), 100, 162 (×2), 168, 275, 290 (×2), 354 (×2), 474, 494 (×2), 787; ζ = 3/8*: 74, 94 (×2), 115, 118 (×2), 368 (×2), 377, 406 (×2), 444, 464 (×2), 789; ζ = 1/2: 69i (×3), 124 (×3), 411 (×3), 421 (×3), 446 (×2), 804."], "on_the_method": {"caveats": ["Stability: there are imaginary modes at 4 of the 6 wavevectors that were calculated.", "The following don't count as values, since they need every mode to be real. With every imaginary mode, which is 1.3% of all, taken as a real one of the same size, the sums over the zone give a mean frequency of 295 cm⁻¹, a zero-point energy of 54.9 meV per atom, and at 298 K an entropy of 24.6 and a heat capacity of 20.5 J/(K·mol of atoms)."]}}, "run_times": {"this_calculation": ["The learned potential PET-OMat, relaxation, and finite-displacement phonons in a supercell (160 atoms, 30 displacements): 22 s on 4 vCPUs (AMD EPYC).", "phonopy, phonon spectrum and thermal properties from given force constants (5 atoms): 3 s on 4 vCPUs (AMD EPYC).", "phonopy, phonon dispersion from given force constants (5 atoms): 3 s on 4 vCPUs (AMD EPYC).", "Together these used 1.9 vCPU-minutes."]}}